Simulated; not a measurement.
{"formula": "SrRh6Si3As", "space_group": "P-6m2", "property": "relaxed structure and formation energy", "method": {"name": "r²SCAN", "program": "dft", "known_error": "On alloys and other crystals with few anions or none in our tests, it missed measured formation enthalpies by 0.05 eV per atom and volumes by 1.5% on average. Its competing phases and elements may have used any of our builds. Put on one zero, their energies agreed within 0.13 meV per atom in nine of ten, but about one magnetic run in fifty ended in another state."}, "notes": ["A learned potential took the relaxation's first steps, and DFT finished it. No distortion of lower symmetry was looked for, except any that an order of spins or orbitals brings, so the crystal may be unstable against one.", "The hull is built from a list of measured and predicted phases of these elements, in the same method. Most of those were relaxed by a learned potential and then loosely by DFT, which in a few left the potential's cell as it was.", "In our tests the cohesive energies of 22 transition metals missed by 0.4 eV per atom on average, and a compound carries its elements' errors in proportion.", "The states at the Fermi level are averaged over about 0.1 eV.", "A label such as Rh1 counts that element's sites, in the structure's order.", "Our list of phases has no other structure of this formula, so none was compared."], "structure": {"cell": {"a": 7.059, "c": 3.827}, "sites": [["Sr", "1a", 0, 0, 0], ["Rh", "3j", 0.5344, 0.4656, 0], ["Rh", "3k", 0.1984, 0.8016, 0.5], ["Si", "3k", 0.7977, 0.2023, 0.5], ["As", "1c", "1/3", "2/3", 0]], "relaxed_in": "r²SCAN", "before_relaxation": {"source": "a calculated one from the Open Quantum Materials Database", "space_group": "P-6m2", "cell": {"a": 7.133, "c": 3.843}, "sites": [["Sr", "1a", 0, 0, 0], ["Rh", "3j", 0.5346, 0.4654, 0], ["Rh", "3k", 0.1979, 0.8021, 0.5], ["Si", "3k", 0.7982, 0.2018, 0.5], ["As", "1c", "1/3", "2/3", 0]]}}, "values": {"formation_energy_eV_per_atom": -0.812, "energy_above_hull_meV_per_atom": 60, "cohesive_energy_eV_per_atom": 5.48, "band_gap_eV": 0.0, "states_at_fermi_level_per_eV_per_atom": 0.32, "unenhanced_sommerfeld_coefficient_mJ_per_K2_per_mol_of_atoms": 0.76, "density_g_per_cm3": 8.69, "volume_Å3_per_atom": 15.02, "magnetic_order": "none", "dimensions_of_bonding": 3, "is_polar": false, "nearest_neighbours_Å": {"Rh–Si": 2.45, "Rh–As": 2.46, "Sr–Rh": 3.09}, "neighbours": {"Sr": "6 Rh at 3.09 Å and 6 Si at 3.13 Å", "Rh1": "1 As at 2.46 Å, 4 Si at 2.50 Å and 6 Rh (2 at 2.80 and 4 at 2.89 Å)", "Rh2": "2 Si at 2.45 Å, 2 As at 2.53 Å, 6 Rh (2 at 2.86 and 4 at 2.89 Å) and 2 Sr at 3.09 Å", "Si": "6 Rh (2 at 2.45 and 4 at 2.50 Å), 2 Si at 2.77 Å and 2 Sr at 3.13 Å", "As": "9 Rh (3 at 2.46 and 6 at 2.53 Å) [AsRh₉ tricapped trigonal prism]"}, "shortest_distances_of_other_pairs_Å": {"Sr–Sr": 3.83}, "lowest_mixture_of_other_formulas": [{"formula": "Rh3Si2", "space_group": "P-3m1", "share_of_atoms": 0.379, "formation_energy_eV_per_atom": -0.858, "structure_is_from": "the Materials Project"}, {"formula": "Sr2Rh12Si7", "space_group": "P-6", "share_of_atoms": 0.318, "formation_energy_eV_per_atom": -0.875, "structure_is_from": "Alexandria"}, {"formula": "SrRh6SiAs3", "space_group": "P-6m2", "share_of_atoms": 0.167, "formation_energy_eV_per_atom": -0.79, "structure_is_from": "OQMD"}, {"formula": "SrRhAs", "space_group": "P2_13", "share_of_atoms": 0.136, "formation_energy_eV_per_atom": -0.998, "structure_is_from": "OQMD"}], "energy_above_that_mixture_meV_per_atom": 60}, "notes_on_the_results": {"notes": ["The formation energy is relative to fcc Sr (ferromagnetic in r²SCAN, unlike the real metal; the moments lower that metal by about 8 meV per Sr atom), fcc Rh, diamond Si and black As (not its usual form).", "No lower state came from starting with parallel spins."]}, "run_times": {"relaxation_and_ground_state": ["The learned potential PET-MAD, first guess at the structure, which DFT may not use (11 atoms): 16 s on 4 vCPUs (AMD EPYC).", "r²SCAN single point, 5 runs (11 atoms): from 11 s (225 k-points, light settings) to 25 s (637 k-points) on 4 vCPUs (AMD EPYC), summing to 87 s.", "r²SCAN relaxation (11 atoms, 270 k-points, 5 steps): 27 s on 4 vCPUs (AMD EPYC).", "r²SCAN single point with band energies (11 atoms, 360 k-points, bands at 144 k-points): 11 s on 16 vCPUs (AMD EPYC).", "Together these used 12 vCPU-minutes."]}}